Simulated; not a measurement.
{"formula": "BaSrAl2Ge2", "space_group": "P-3m1", "property": "optical response and colour of a metal", "method": {"name": "r²SCAN", "program": "dft", "known_error": "In our tests on 21 metals, its reflectance near 633 nm missed the measured one by 4 percentage points in the median, but by 19 to 28 in copper, TiN and AuAl₂, and in an earlier test by 38 in VN."}, "notes": ["The spectrum is that of independent particles, without local fields or spin–orbit coupling. The free electrons' damping isn't calculated, but taken as 0.1 eV. The transitions between bands are smeared by 0.1 eV, and their lifetimes, which would smooth peaks and dips, are left out.", "A reflectance is a flat surface's at normal incidence, and the colour is that of its mirror reflection in daylight. They and ε are means over polarisations. The film is free-standing and has that mean ε, and the sunlight is AM1.5G. The sphere is far smaller than the wavelength, and a value for a range is a mean over photon energy. The dip is the lowest clear local minimum from 390 to 750 nm, and its place is only rough.", "The lowest plasmon is taken as the first energy at which ε₁ rises through zero with an ε₂ under 2, or under 5 if that zero is sharp. The strongest peak of energy loss can lie far higher. Over 8 eV ε₁ often grazes zero, so the plasmon can be many eV wide, and another zero could have counted. Its energy hasn't been tested against measurement."], "structure": {"cell": {"a": 4.305, "c": 10.084}, "sites": [["Ba", "1a", 0, 0, 0], ["Sr", "1b", 0, 0, 0.5], ["Al", "2d", "1/3", "2/3", 0.2514], ["Ge", "2d", "1/3", "2/3", 0.7286]], "relaxed_in": "r²SCAN", "starting_structure": "a calculated one from the Alexandria database"}, "values": {"unscreened_plasma_energy_of_free_electrons_eV": 3.52, "least_unscreened_plasma_energy_over_polarisations_eV": 2.73, "polarisation_of_plasmon_and_onset": "across c", "lowest_plasmon_eV": 11.8, "interband_onset_eV": null, "reflectance_percent": {"450 nm": 39, "550 nm": 42, "633 nm": 37, "650 nm": 35}, "permittivity_at_633_nm": {"ε1": 14, "ε2": 8.9}, "dip_in_reflectance": {"wavelength_nm": 740, "reflectance_percent": 29}, "interband_ε2": {"0.5 eV": 13, "0.75 eV": 11, "1 eV": 8.4, "1.25 eV": 5.8, "1.5 eV": 5.3, "2 eV": 10, "3 eV": 14, "5 eV": 7.1}, "colour_CIELAB": {"L*": 70, "a*": -4, "b*": 1, "C*": 4}, "sunlight_absorbed_by_an_opaque_piece_percent": 60, "daylight_through_a_10_nm_film_percent": 30, "width_of_hyperbolic_range_eV": 0.0, "absorption_of_a_small_sphere_in_water_um2_per_um3": {"400 to 700 nm": 11, "700 to 1350 nm": 9.7}, "mean_interband_ε2_from_800_to_2500_nm": 8.1}, "ground_state": {"method": "r²SCAN", "program": "dft", "energy_above_hull_meV_per_atom": 3, "magnetic_order": "none"}, "notes_on_the_results": {"notes": ["The free electrons' plasma energy is 3.52 eV (3.8 across c and 2.7 along c). The plasmon is given for light polarised across c, where the crystal conducts best. That polarisation's ε₁ first rises through zero at 1.12 eV, but with an ε₂ of 5.1 that is too damped to count as a plasmon. The lowest zero that is sharp, or has little loss, is the plasmon at 11.80 eV.", "Up to 8 eV, the mean ε₂ of the transitions between bands has local peaks of 16 at 0.4 eV, 15 at 2.4 eV and 14 at 3.2 eV. For light polarised across c, the ε₂ of the transitions between bands is already over 1 at 0.3 eV, the lowest energy that is looked at, so no onset is given. A clear window, in which it stays under 1 just above the plasmon, is looked for only where the plasmon lies under 5 eV.", "At 633 nm, by axis, ε is 17 + 11i across c and 6.9 + 4.5i along c. Depending on the polarisation, it reflects 42% across c and 25% along c, a contrast of 17 points.", "Between 0.5 and 5 eV, a small sphere of it in water absorbs with its most prominent peak at 1.07 eV, where its cross-section for each volume is 15 μm² per μm³ and ε is −1.9 + 5.7i for the polarisation that absorbs most. By 5 eV that cross-section has risen further, to 70. The sphere's plasmon needs ε₁ near −3.5 and a small ε₂.", "From 3.34 eV to 5.46 eV, ε₁ is negative for one polarisation and positive for another, and that is the widest of several such stretches. But to count as hyperbolic it has to be larger in size than ε₂ in both, and no such range is 0.05 eV wide. Within that stretch it comes nearest at 4.26 eV, where ε is −5.0 + 9.8i across c and 5.5 + 11i along c."]}, "run_times": {"this_property": ["r²SCAN single point with independent-particle optics (6 atoms, 450 k-points, 55 empty bands, k·p interpolation between the k-points): 3.0 min on 4 vCPUs (AMD EPYC)."]}}